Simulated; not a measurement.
{"formula": "CdZnS2", "space_group": "P3m1", "property": "Bader charges", "method": {"name": "r²SCAN, with Bader's analysis of the density", "program": "our DFT code", "known_error": "In our tests on over 100 crystals, our DFT code's and VASP's mean charges of an element differed by 0.01 e in the median, and by about 0.3 e at most, in perchlorates, where our DFT code's match a calculation with all the electrons."}, "notes": ["A Bader charge is not an oxidation state: in a salt it's usually smaller, and in an alloy it also counts how the atoms share the space.", "Our own script averages the atoms' charges, and gives any maximum of the density on a bond between two like atoms of a non-metal or metalloid to those atoms.", "The remaining notes are on the crystal's structure and ground state.", "The gap in r²SCAN is typically 20 to 30% too narrow, by our tests."], "structure": {"cell": {"a": 3.965, "c": 6.576}, "sites": [["Cd", "1a", 0, 0, 0], ["Zn", "1b", "1/3", "2/3", 0.4932], ["S", "1a", 0, 0, 0.3852], ["S", "1b", "1/3", "2/3", 0.8468]], "relaxed_in": "r²SCAN", "starting_structure": "a calculated one from the Materials Project"}, "values": {"mean_charges_e": {"Cd": 0.93, "Zn": 0.98, "S": -0.95}, "mean_basin_volumes_Å3": {"Cd": 19.7, "Zn": 13.9, "S": 27.9}}, "ground_state": {"method": "r²SCAN", "program": "our DFT code", "energy_above_hull_meV_per_atom": 36, "magnetic_order": "none"}, "notes_on_the_results": {"notes": ["The remaining notes are on the crystal's structure and ground state.", "Another structure of this formula, one built by analogy in space group I-42d, lies 28 meV per atom below the crystal."]}, "run_times": {"this_property": ["Our DFT code, r²SCAN single point with Bader charges (4 atoms, 450 k-points): 9 s on 4 vCPUs (AMD EPYC)."]}}